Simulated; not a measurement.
{"formula": "SrGa2Te4", "space_group": "I4/m", "property": "orbital make-up of the electronic states", "method": {"name": "r²SCAN+rVV10, with Löwdin's projections of the states", "program": "our DFT code", "known_error": "In our tests on 61 crystals, our DFT code and VASP agreed within 0.05 eV on a centre and 1 point on a share nine times in ten, but another choice of orbitals often changes a share by 10 to 60% of itself, and typically moves a centre by 0.1 eV, or by 0.3 for an early metal's d and 0.7 for a metal's p."}, "notes": ["Our DFT code projects the states on free atoms' orbitals, made orthogonal by Löwdin's method, and our own script averages over energy, so counts and shares are approximate.", "A shell's centre is the mean energy of the middle 80% of its filled states, over all its element's atoms, and its marks are the means around their 10% and 90% points. Its count includes its share of the bonds, so a formally empty shell has one too.", "Energies are from the valence-band top, and states are counted down to −17 eV. A shell may have gaps between its marks, so its centre is a mean and needn't be a level. Weight in a distant band can pull a mark far out, and the centre too.", "The shares of the highest filled and the lowest empty state are means over any states that are degenerate with them. Those within 0.3 eV can differ, since a flatter band nearby can outweigh that state.", "The rest of the states lies in shells that aren't named, such as most elements' outer s, or in no orbital, as between the atoms. Most metals' empty p shells aren't projected on, so their neighbours' counts and shares take in part of that weight.", "The empty d shell of Sr is projected on for the shares, and not for the counts.", "The d shell of Sr is wide enough to take in part of the neighbours' states, so its weight in the filled states can be too high.", "These states are calculated without spin–orbit coupling, which would split Te 5p.", "The remaining notes are on the crystal's structure and ground state.", "Without spin–orbit coupling, a narrow gap in r²SCAN+rVV10 of a compound of Sb, Te, Hg or Tl can be too wide as well as too narrow.", "With spin–orbit coupling a gap in r²SCAN+rVV10 is usually too narrow, so it needn't be nearer the real one than the gap without."], "caution": "The crystal's structure or ground state is in some doubt; see the notes after the results.", "structure": {"cell": {"a": 8.435, "c": 6.609}, "sites": [["Sr", "2a", 0, 0, 0], ["Ga", "4d", 0, 0.5, 0.25], ["Te", "8h", 0.1901, 0.3475, 0]], "relaxed_in": "r²SCAN+rVV10", "starting_structure": "a calculated one from the Alexandria database"}, "values": {"filled_shells": {"Ga 4s": {"electrons_per_atom": 1.1, "centre_eV": -6.59, "lower_mark_eV": -11.7, "upper_mark_eV": -3.8}, "Ga 4p": {"electrons_per_atom": 1.9, "centre_eV": null, "lower_mark_eV": null, "upper_mark_eV": -1.2}, "Te 5s": {"electrons_per_atom": 1.8, "centre_eV": -10.43, "lower_mark_eV": -11.7, "upper_mark_eV": -6.1}, "Te 5p": {"electrons_per_atom": 4.5, "centre_eV": -1.92, "lower_mark_eV": -4.7, "upper_mark_eV": -0.6}}, "shares_within_0.3_eV_of_the_valence_band_top_percent": {"Te 5p": 89, "Ga 4p": 6, "Sr 4d": 2, "Te 5s": 1, "the rest": 2}, "shares_within_0.3_eV_of_the_conduction_band_bottom_percent": {"Te 5p": 48, "Ga 4s": 42, "Sr 4d": 2, "Ga 4p": 2, "the rest": 6}, "shares_of_the_highest_filled_state_percent": {"Te 5p": 88, "Ga 4p": 11, "the rest": 2}, "shares_of_the_lowest_empty_state_percent": {"Te 5p": 49, "Ga 4s": 44, "the rest": 6}}, "ground_state": {"method": "r²SCAN+rVV10", "program": "our DFT code", "energy_above_hull_meV_per_atom": 83, "magnetic_order": "none"}, "notes_on_the_results": {"notes": ["Part of Ga 4p lies far down, among the s bands, which pull its lower mark down to −10.8 eV, and can pull its centre too, which comes out at −4.74 eV, so neither is given as a value.", "The remaining notes are on the crystal's structure and ground state.", "The crystal lies 83 meV per atom above another structure of this formula, a measured one (COD 1536651) in space group Cccm."]}, "run_times": {"this_property": ["Our DFT code, r²SCAN+rVV10 single point with density of states, 2 runs (7 atoms, 6×6×6 k-mesh, 11×11×11 k-mesh for the density of states): 18 to 19 s each on 16 vCPUs (Intel Xeon).", "Of these, the runs added for the analysis of the shells (methods run: r²SCAN+rVV10) used 4.8 vCPU-minutes.", "Of these, the runs added for the analysis of the band edges (methods run: r²SCAN+rVV10) used 5.1 vCPU-minutes.", "A calculation may also rest on runs that weren't added for it."]}}